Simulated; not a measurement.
{"material": "amorphous Sb₁₁Te₈₉", "family": "selector and phase-change alloys", "design": {"base": "Te", "second": "Sb", "second_percent": 11, "third": null, "third_percent": 0, "fourth": null, "fourth_percent": 0}, "nominal_atomic_percent": {"Sb": 11.0, "Te": 89.0}, "method": "One cell of this glass. A learned potential (a NEP) made a melt of about 100 atoms at 1400 K. The DFT code then cooled it on r²SCAN+rVV10's own forces, from 1200 to 300 K at 14 K/ps under 0.3 GPa, at Γ, with large-core PAW datasets, a cutoff of 300 eV, a smearing of 0.15 eV, steps of 12 fs and a loose convergence of the electrons. It then relaxed the atoms and the volume at 0 K, with its usual datasets. One cell's values scatter about the glass's. The load was chosen to bring six trial glasses near their measured densities when a learned potential cooled them. So fast a quench leaves more disorder than a real glass has, and the composition may really crystallise or unmix. The DFT code calculated the cells in r²SCAN+rVV10 at Γ, without spin. A cell counts as relaxed if no force is over 0.15 eV/Å. A learned potential proposes how the ions follow a strain or a field, and directions in which it slides are pinned. That can leave one cell's modulus a fifth too high. The moduli are Voigt's averages, an upper bound. Neighbours are counted within 0.4 Å of the sum of their covalent radii but not across four-membered rings, and their means are over the atoms. The mean bond length averages each kind of bond's median. The formation energy is from the elements' crystals, in the same build and at the same cutoff but on their own k-meshes, with no correction. The electrons' responses are plain r²SCAN's. ε∞ and the Born charges are by perturbation theory, on a shifted 2×2×2 mesh. The spectrum is the DFT code's, of independent electrons on a 2×2×2 mesh, with the empty bands raised by HSE06's shift. Tauc's line is fitted where α is 100,000 to 400,000 per cm. The index is at 1550 nm, from that spectrum alone. The index leaves out the defects' absorption, below the Tauc gap or under 0.25 eV in r²SCAN. From that cut up to the foot of the range of Tauc's fit, or to 0.2 eV above the cut if that is higher, ε₂ is capped by a curve of Tauc's form, (1 − cut/E)², which is scaled to meet the spectrum there, so that ε₂ falls to zero with no step. That shape is a choice. The cut, and the share of ε₂ that the cap keeps, are the whole glass's. A nearly gapless cell's index can be a fifth from the others'. The gap between a cell's HSE06 levels is left out where its gap at Γ in r²SCAN+rVV10 is under 0.25 eV, as such a cell may have a lower state with spin.", "check_against_measurements": "None of these values has been checked against measurements.", "atoms_in_the_cell": {"Sb": 12, "Te": 91}, "density_g_per_cm3": 5.749, "youngs_modulus_gpa": null, "mean_coordination": 2.33, "mean_bond_length_angstrom": 2.851, "formation_energy_ev_per_atom": 0.088, "refractive_index": 4.907, "tauc_gap_ev": 0.658, "bulk_modulus_gpa": null, "shear_modulus_gpa": null, "hse06_gap_between_levels_at_gamma_ev": null, "failures": ["It gave no response to a field. Its gap in r²SCAN is under 0.25 eV, at Γ or on a 2×2×2 mesh, which is too narrow for a response to a field."], "structure_relaxed_by_dft": {"cubic_cell_side_angstrom": 15.572, "positions_angstrom": {"Sb": [[6.418, 14.261, 15.251], [14.45, 12.456, 8.207], [6.177, 8.529, 1.772], [11.731, 11.666, 11.161], [10.923, 12.944, 1.204], [14.006, 3.872, 1.224], [15.007, 12.026, 0.543], [5.21, 2.941, 4.135], [11.959, 15.242, 6.427], [12.509, 7.397, 3.985], [11.152, 5.145, 14.152], [2.828, 5.487, 9.577]], "Te": [[1.568, 0.804, 4.014], [4.309, 13.076, 13.752], [14.669, 4.24, 8.877], [4.984, 9.116, 5.606], [0.714, 12.937, 10.348], [4.934, 14.969, 2.003], [14.025, 4.503, 13.649], [13.564, 9.036, 6.014], [4.383, 11.333, 4.143], [7.933, 0.052, 12.232], [3.946, 7.004, 1.154], [7.511, 11.997, 1.007], [1.227, 9.504, 15.242], [4.497, 1.938, 8.18], [14.327, 7.959, 0.044], [11.88, 1.134, 3.802], [7.764, 0.957, 3.136], [1.037, 1.144, 15.509], [13.463, 13.827, 2.254], [15.476, 10.296, 4.399], [1.104, 1.313, 10.808], [11.4, 4.307, 10.833], [7.024, 2.13, 6.779], [0.685, 15.321, 13.209], [10.071, 8.297, 12.264], [9.84, 14.051, 3.896], [1.414, 10.731, 6.852], [3.967, 0.534, 5.395], [10.106, 8.925, 3.39], [6.192, 7.128, 8.657], [0.173, 6.862, 12.652], [4.896, 5.572, 5.204], [0.318, 6.544, 2.753], [6.176, 7.515, 11.375], [12.93, 1.322, 0.365], [3.837, 1.445, 0.415], [8.015, 2.374, 0.547], [10.283, 11.332, 6.951], [5.448, 14.85, 11.262], [8.951, 14.13, 8.258], [4.594, 1.902, 12.679], [13.157, 13.527, 12.78], [7.787, 4.639, 7.995], [12.288, 6.855, 10.072], [13.689, 1.599, 9.517], [8.627, 4.093, 11.224], [9.081, 9.948, 10.067], [10.197, 15.076, 15.152], [8.768, 9.237, 5.733], [9.282, 0.9, 9.771], [0.295, 10.143, 12.604], [12.29, 11.52, 14.427], [4.591, 12.737, 7.783], [8.081, 4.554, 13.909], [1.722, 12.739, 2.109], [11.423, 4.986, 1.391], [0.578, 13.851, 5.073], [3.458, 4.39, 13.774], [3.428, 7.529, 12.002], [7.184, 11.408, 11.333], [13.731, 10.133, 9.842], [11.852, 2.371, 13.601], [6.213, 4.421, 1.231], [11.537, 5.585, 5.943], [2.553, 14.843, 9.507], [2.558, 3.452, 2.884], [6.59, 14.321, 6.677], [5.304, 3.474, 10.468], [14.812, 15.44, 7.016], [1.388, 5.044, 4.891], [3.507, 11.401, 0.38], [1.609, 3.262, 8.005], [8.96, 9.682, 14.344], [5.818, 10.248, 8.1], [2.584, 10.101, 11.049], [13.534, 9.911, 1.885], [1.374, 4.378, 11.908], [7.687, 5.666, 5.255], [9.572, 2.63, 4.529], [8.926, 13.099, 13.073], [6.922, 12.537, 3.668], [13.779, 3.152, 4.168], [11.422, 2.131, 7.786], [10.667, 7.429, 7.847], [0.457, 7.065, 9.029], [2.133, 8.024, 6.974], [6.323, 8.718, 14.551], [11.818, 12.215, 4.795], [12.085, 13.78, 9.225], [8.011, 6.368, 2.206], [2.173, 8.562, 2.881]]}}, "notes_on_the_results": {"why_null": "Values of hse06_gap_between_levels_at_gamma_ev that aren't known to be sound are left out. Values of youngs_modulus_gpa, bulk_modulus_gpa and shear_modulus_gpa that aren't known to be sound are left out."}, "run_times": ["melt and quench on a learned NEP in LAMMPS, and an anneal on PET-MAD-S 1.6, of which only 4 hot melts are used here, 6 runs (97 to 104 atoms): 1,026 to 1,407 s each on 4 vCPUs (AMD EPYC).", "r²SCAN+rVV10 dynamics in the DFT code, for one of a quench's four stages, 16 runs (97 to 104 atoms): 173 to 314 s each on one H100.", "r²SCAN+rVV10 relaxation, 4 runs (97 to 104 atoms): 241 to 562 s each on 8 vCPUs (AMD EPYC, Intel Xeon).", "r²SCAN optical spectrum and HSE06 levels in the DFT code, 4 runs (97 to 104 atoms): 140 to 240 s each on 16 vCPUs (AMD EPYC).", "r²SCAN+rVV10 elastic constants in the DFT code, with the ions' moves proposed by the learned potential PET-MAD-S 1.6, 4 runs (97 to 104 atoms): 266 to 599 s each on 16 vCPUs (AMD EPYC, Intel Xeon).", "r²SCAN response to a field in the DFT code, 2 runs (97 to 98 atoms): 33 to 38 s each on one H100.", "r²SCAN+rVV10 force constants in the DFT code, along moves proposed by the learned potential PET-MAD-S 1.6, 2 runs (97 to 98 atoms): 180 to 393 s each on 16 vCPUs (Intel Xeon)."]}